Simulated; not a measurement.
{"formula": "LaMo6Te8", "space_group": "R-3", "property": "relaxed structure and formation energy", "method": {"name": "r²SCAN+rVV10", "program": "dft"}, "notes": ["A learned potential took the relaxation's first steps, and DFT finished it. No distortion of lower symmetry was looked for, except any that an order of spins or orbitals brings, so the crystal may be unstable against one.", "The values with spin–orbit coupling rest on a further run, with no atom moved. All the others leave it out.", "The hull is built from a list of measured and predicted phases of these elements, in the same method. Most of those were relaxed by a learned potential and then loosely by DFT, which in a few left the potential's cell as it was.", "In our tests the cohesive energies of 22 transition metals missed by 0.4 eV per atom on average, and a compound carries its elements' errors in proportion.", "The states at the Fermi level are averaged over about 0.1 eV.", "A label such as Te1 counts that element's sites, in the structure's order.", "Our list of phases has no other structure of this formula, so none was compared."], "structure": {"cell": {"a": 10.09, "c": 12.818}, "sites": [["La", "3a", 0, 0, 0], ["Mo", "18f", 0.0113, 0.1593, 0.4132], ["Te", "6c", 0, 0, 0.2417], ["Te", "18f", 0.0032, 0.6385, 0.7495]], "relaxed_in": "r²SCAN+rVV10", "before_relaxation": {"source": "a guess, made by putting other elements into another crystal's structure, and relaxing or resizing it with learned potentials", "space_group": "R-3", "cell": {"a": 10.18, "c": 12.899}, "sites": [["La", "3a", 0, 0, 0], ["Mo", "18f", 0.0116, 0.1584, 0.4138], ["Te", "6c", 0, 0, 0.2425], ["Te", "18f", 0.0016, 0.6362, 0.7485]]}}, "values": {"formation_energy_eV_per_atom": -0.508, "energy_above_hull_meV_per_atom": 27, "cohesive_energy_eV_per_atom": 4.53, "band_gap_eV": 0.0, "states_at_fermi_level_per_eV_per_atom": 0.63, "unenhanced_sommerfeld_coefficient_mJ_per_K2_per_mol_of_atoms": 1.49, "density_g_per_cm3": 7.65, "volume_Å3_per_atom": 25.11, "magnetic_order": "none", "formation_energy_with_spin_orbit_eV_per_atom": -0.502, "band_gap_with_spin_orbit_eV": 0.0, "states_at_fermi_level_with_spin_orbit_per_eV_per_atom": 0.57, "dimensions_of_bonding": 3, "is_polar": false, "nearest_neighbours_Å": {"Mo–Mo": 2.69, "Mo–Te": 2.69, "La–Te": 3.1}, "neighbours": {"La": "8 Te (2 at 3.10 and 6 at 3.37 Å) [LaTe₈ cube]", "Mo": "4 Mo (2 at 2.69 and 2 at 2.71 Å) and 5 Te at 2.69 to 2.97 Å", "Te1": "3 Mo at 2.69 Å and 1 La at 3.10 Å", "Te2": "4 Mo at 2.77 to 2.97 Å and 1 La at 3.37 Å"}, "lowest_mixture_of_other_formulas": [{"formula": "Mo3Te4", "space_group": "R-3", "share_of_atoms": 0.758, "formation_energy_eV_per_atom": -0.291, "structure_is_from": "the Materials Project"}, {"formula": "La2Te3", "space_group": "Pnma", "share_of_atoms": 0.167, "formation_energy_eV_per_atom": -1.885, "structure_is_by_analogy": true}, {"formula": "Mo", "share_of_atoms": 0.075}], "energy_above_that_mixture_meV_per_atom": 27}, "notes_on_the_results": {"notes": ["Through its 8 Te, La shares edges with 6 Mo, and corners with 18 Mo. Through its 5 Te, Mo shares edges with 1 La and 5 Mo, and corners with 3 La and 4 Mo (Mo–Te–Mo 123 to 135°).", "The formation energy is relative to double hcp La, bcc Mo and trigonal Te.", "The relaxed crystal is itself among the listed phases, one built by analogy with a form of LaMo₆S₈.", "No lower state came from starting with parallel spins.", "Its Fermi level lies about 0.2 eV below a gap of about 0.5 eV, with 1 hole between them for every 15 atoms."], "on_the_method": {"known_error": "On compounds with a large volume per atom in our tests, it missed measured formation enthalpies by 0.06 eV per atom and volumes by 1.7% on average. Its competing phases and elements may have used any of our builds. Put on one zero, their energies agreed within 0.13 meV per atom in nine of ten, but about one magnetic run in fifty ended in another state."}}, "run_times": {"relaxation_and_ground_state": ["The learned potential PET-MAD, first guess at the structure, which DFT may not use (15 atoms): 11 s on 4 vCPUs (AMD EPYC).", "r²SCAN+rVV10 single point (15 atoms, 32 k-points, spin-polarised): 57 s on 4 vCPUs (Intel Xeon).", "r²SCAN+rVV10 single point, 4 runs (15 atoms): from 3 s (108 k-points, light settings) to 17 s (108 k-points, spin-polarised, light settings) on 16 vCPUs, summing to 41 s.", "r²SCAN+rVV10 relaxation (15 atoms, 108 k-points, 6 steps): 10 s on 16 vCPUs (AMD EPYC).", "r²SCAN+rVV10 single point with band energies (15 atoms, 128 k-points, bands at 112 k-points): 16 s on 16 vCPUs (AMD EPYC).", "r²SCAN+rVV10 single point with density of states (15 atoms, 54 k-points, 432-point k-mesh for the density of states): 12 s on 16 vCPUs (AMD EPYC).", "r²SCAN+rVV10+SOC single point with density of states (15 atoms, 54 k-points, 432-point k-mesh for the density of states): 34 s on 16 vCPUs (AMD EPYC).", "Together these used 35 vCPU-minutes."]}}